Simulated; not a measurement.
{"formula": "TiTaC2", "space_group": "P4/mmm", "property": "electron–phonon coupling and superconductivity", "method": {"name": "Harmonic phonons and their coupling to the electrons by linear response in PBEsol, with spin–orbit coupling, and then the isotropic Eliashberg equations, with an assumed μ* of 0.13, the conventional value (arXiv:cond-mat/9604124), which we take at the phonons' root mean square energy", "program": "dft", "known_error": "In our tests on 11 heavy superconductors it gave 0.4 to 3.4 times the measured transition temperatures, and typically 0.8 times."}, "notes": ["The mesh of phonons stands for a supercell 12 Å wide. The electrons' smearing of 0.4 eV, with which the phonons were calculated, can hide a weak charge-density wave.", "Our own script gets the gap at 0 K, which is Δ and not 2Δ, from the isotropic transition by Mitrović's fit, the coherence length from that gap, and the penetration depth from λ and the plasma energy, as means over directions for a crystal without defects.", "It's in PBEsol since the DFT code's linear response in r²SCAN doesn't take spin–orbit coupling."], "caution": "Some of these results are doubtful; see the notes after them.", "structure": {"cell": {"a": 3.115, "c": 4.391}, "sites": [["Ti", "1a", 0, 0, 0], ["Ta", "1d", 0.5, 0.5, 0.5], ["C", "1b", 0, 0, 0.5], ["C", "1c", 0.5, 0.5, 0]], "relaxed_in": "r²SCAN", "starting_structure": "an ordered model of a disordered alloy, made by putting other elements into a structure from the Materials Project or the Crystallography Open Database and relaxing it with the learned potential PET-OMat"}, "values": {"electron_phonon_coupling_lambda": 0.48, "lambda_by_the_element_that_moves": {"Ti": 0.13, "Ta": 0.17, "C": 0.18}, "three_lowest_branches_share_of_lambda_percent": 36, "most_strongly_coupled_share_of_the_zone_that_gives_half_of_lambda_percent": 41, "superconducting_temperature_K": 2.0, "superconducting_temperature_at_other_mu_star_K": {"0.10": 3.6, "0.16": 0.95}, "superconducting_temperature_anisotropic_K": 2.3, "superconducting_temperature_by_mcmillans_formula_K": 2.4, "superconducting_temperature_by_allen_and_dynes_formula_K": 2.5, "superconducting_gap_meV": 0.3, "gap_spread_percent": 52, "london_penetration_depth_nm": 39, "coherence_length_nm": 340, "sommerfeld_coefficient_with_phonon_enhancement_mJ_per_K2_per_mol_of_formula_units": 4.1, "states_of_both_spins_at_fermi_level_per_eV_per_atom": 0.29, "plasma_energy_eV": 6.2, "root_mean_square_fermi_speed_1e6_m_per_s": 0.73, "coupling_weighted_logarithmic_mean_phonon_energy_meV": 36, "coupling_weighted_root_mean_square_phonon_energy_meV": 50, "lambda_times_mean_square_phonon_energy_meV2": 1200, "phonon_energy_below_which_half_of_lambda_lies_meV": 35, "highest_phonon_energy_meV": 98}, "ground_state": {"method": "r²SCAN", "program": "dft", "energy_above_hull_meV_per_atom": 0, "magnetic_order": "none"}, "notes_on_the_results": {"notes": ["The values aren't for the structure given, but for the one to which it relaxes again in PBEsol without spin–orbit coupling, where its volume is 1.8% smaller.", "The anisotropic transition temperature is from equations that let the gap vary over the Fermi surface, and follow the density of states away from the Fermi level. At a quarter of that temperature, the middle 90% of the states at the Fermi level have gaps of 0.24 to 0.41 meV, a spread of 52% of their mean.", "With an eighth of the points on the mesh for the Fermi surface, λ comes out 3% higher, and the transition 0.3 K higher. The full mesh's density of states is within 3% of the converged one. The phonons' own mesh wasn't refined."]}, "run_times": {"this_property": ["PBEsol single point (4 atoms, 192 k-points): 4 s on 4 vCPUs (AMD EPYC).", "PBEsol relaxation, 2 runs (4 atoms): 8 s (864 k-points, 5 steps) and 20 s (4,840 k-points, 6 steps) on 4 vCPUs.", "PBEsol+SOC DFPT electron–phonon coupling with its ground state, Boltzmann resistivity and Eliashberg equations (4 atoms, 864 k-points, 32-point q-mesh, 16,384-point fine k- and q-mesh): 21 min on 60 vCPUs (Intel Xeon).", "Together these used 21 vCPU-hours."]}}